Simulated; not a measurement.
{"series": "on amorphous SiO₂ with 4.1 OH per nm²: Si(nPr)(OMe)₃ binds at O–H and loses L as HL", "what_changes": "which ligand L reacts", "about": "These values are gathered from the members' own records, and the series may have further members that aren't given here. A pair of members is compared in the methods that have both. The methods disagree on it if two put it in opposite orders, each by more than any stated margin, and it's otherwise too close to tell if one is within that margin. Signs are counted likewise. A percentage is null where the mean size is within the margin. Agreement between methods doesn't show that they're right.", "quantities": [{"quantity": "the barrier from the lowest earlier minimum on the surface to the saddle, in eV", "methods_and_checks": ["Plane-wave PAW DFT on slabs in the DFT code, with no zero-point terms. A learned potential proposed the structures, r²SCAN+rVV10 converged them, and any other method is a single point on those. This sort of step missed our check against measurements. Against 4 measured apparent activation energies, of silanes with silica's OH and of water with Al–CH₃, with zero-point terms added, r²SCAN+rVV10 was off by 0.27 eV on average (31% of their mean size), and too low in 2. On the same structures the error was 0.26 eV (30%) in HSE06-D3(BJ), 0.28 eV (33%) in rev-vdW-DF2, 0.48 eV (56%) in RPBE. Of 5 differences over 0.3 eV between those cases, r²SCAN+rVV10 had the right sign in 3, and was off by 0.45 eV (55%) on average. One reference was measured in supercritical CO₂, and one is our slope through two measured rates. No barrier of a metal precursor, or on a nitride, was checked. As a rough test of energies, one molecule's ligand exchanges in r²SCAN+rVV10 released this share of a whole cycle's measured heat, which includes the film's condensation: 72% for Al₂O₃. RPBE has no dispersion term, so can put a state that dispersion binds, as it does a large adsorbed molecule, far too high. The methods' agreement is therefore also counted without it. A value “on a cluster” is a hybrid's on the slab, corrected to the named method on a cluster that is cut from it, and so isn't independent of that hybrid's."], "members": [{"member": "OMe", "note": "It lies at whichever site of one amorphous patch its own search chose, so a difference from another member can be that of their sites.", "r²SCAN+rVV10": 1.41, "CCSD(T) on a cluster": 1.53, "HSE06-D3(BJ)": 1.57, "rev-vdW-DF2": 1.41, "RPBE": 1.26, "ωB97M-V": 1.48}, {"member": "nPr", "note": "It lies at whichever site of one amorphous patch its own search chose, so a difference from another member can be that of their sites.", "r²SCAN+rVV10": 2.11, "CCSD(T) on a cluster": 2.4, "HSE06-D3(BJ)": 2.33, "rev-vdW-DF2": 2.16, "RPBE": 2.39, "ωB97M-V": 2.34}], "agreement": {"margin": 0.03, "all methods but CCSD(T) on a cluster and RPBE": {"on_each_member's_sign": {"agree": 2, "disagree": 0}, "on_each_pair's_order": {"agree": 1, "disagree": 0}}, "all methods": {"on_each_member's_sign": {"agree": 2, "disagree": 0}, "on_each_pair's_order": {"agree": 1, "disagree": 0}}, "HSE06-D3(BJ) against r²SCAN+rVV10": {"on_each_member's_sign": {"agree": 2, "disagree": 0}, "on_each_pair's_order": {"agree": 1, "disagree": 0}, "mean_difference": 0.19, "mean_absolute_difference_as_percent_of_the_mean_size": 10.8, "mean_absolute_difference_in_changes_between_members_as_percent_of_their_mean_size": 8.6}, "rev-vdW-DF2 against r²SCAN+rVV10": {"on_each_member's_sign": {"agree": 2, "disagree": 0}, "on_each_pair's_order": {"agree": 1, "disagree": 0}, "mean_difference": 0.025, "mean_absolute_difference_as_percent_of_the_mean_size": 1.4, "mean_absolute_difference_in_changes_between_members_as_percent_of_their_mean_size": 7.1}, "ωB97M-V against r²SCAN+rVV10": {"on_each_member's_sign": {"agree": 2, "disagree": 0}, "on_each_pair's_order": {"agree": 1, "disagree": 0}, "mean_difference": 0.15, "mean_absolute_difference_as_percent_of_the_mean_size": 8.5, "mean_absolute_difference_in_changes_between_members_as_percent_of_their_mean_size": 22.9}, "CCSD(T) on a cluster against r²SCAN+rVV10": {"on_each_member's_sign": {"agree": 2, "disagree": 0}, "on_each_pair's_order": {"agree": 1, "disagree": 0}, "mean_difference": 0.205, "mean_absolute_difference_as_percent_of_the_mean_size": 11.6, "mean_absolute_difference_in_changes_between_members_as_percent_of_their_mean_size": 24.3}, "RPBE against r²SCAN+rVV10": {"on_each_member's_sign": {"agree": 2, "disagree": 0}, "on_each_pair's_order": {"agree": 1, "disagree": 0}, "mean_difference": 0.065, "mean_absolute_difference_as_percent_of_the_mean_size": 12.2, "mean_absolute_difference_in_changes_between_members_as_percent_of_their_mean_size": 61.4}}}, {"quantity": "the largest rise on the whole way from the reactants to the products, any desorption included, in eV", "methods_and_checks": ["Plane-wave PAW DFT on slabs in the DFT code, with no zero-point terms. A learned potential proposed the structures, r²SCAN+rVV10 converged them, and any other method is a single point on those. This sort of step missed our check against measurements. Against 4 measured apparent activation energies, of silanes with silica's OH and of water with Al–CH₃, with zero-point terms added, r²SCAN+rVV10 was off by 0.27 eV on average (31% of their mean size), and too low in 2. On the same structures the error was 0.26 eV (30%) in HSE06-D3(BJ), 0.28 eV (33%) in rev-vdW-DF2, 0.48 eV (56%) in RPBE. Of 5 differences over 0.3 eV between those cases, r²SCAN+rVV10 had the right sign in 3, and was off by 0.45 eV (55%) on average. One reference was measured in supercritical CO₂, and one is our slope through two measured rates. No barrier of a metal precursor, or on a nitride, was checked. As a rough test of energies, one molecule's ligand exchanges in r²SCAN+rVV10 released this share of a whole cycle's measured heat, which includes the film's condensation: 72% for Al₂O₃. RPBE has no dispersion term, so can put a state that dispersion binds, as it does a large adsorbed molecule, far too high. The methods' agreement is therefore also counted without it. A value “on a cluster” is a hybrid's on the slab, corrected to the named method on a cluster that is cut from it, and so isn't independent of that hybrid's."], "members": [{"member": "OMe", "note": "It lies at whichever site of one amorphous patch its own search chose, so a difference from another member can be that of their sites.", "r²SCAN+rVV10": 1.41, "CCSD(T) on a cluster": 1.53, "HSE06-D3(BJ)": 1.57, "rev-vdW-DF2": 1.41, "RPBE": 1.31, "ωB97M-V": 1.48}, {"member": "nPr", "note": "It lies at whichever site of one amorphous patch its own search chose, so a difference from another member can be that of their sites.", "r²SCAN+rVV10": 2.11, "CCSD(T) on a cluster": 2.4, "HSE06-D3(BJ)": 2.33, "rev-vdW-DF2": 2.16, "RPBE": 2.44, "ωB97M-V": 2.34}], "agreement": {"margin": 0.03, "all methods but CCSD(T) on a cluster and RPBE": {"on_each_member's_sign": {"agree": 2, "disagree": 0}, "on_each_pair's_order": {"agree": 1, "disagree": 0}}, "all methods": {"on_each_member's_sign": {"agree": 2, "disagree": 0}, "on_each_pair's_order": {"agree": 1, "disagree": 0}}, "HSE06-D3(BJ) against r²SCAN+rVV10": {"on_each_member's_sign": {"agree": 2, "disagree": 0}, "on_each_pair's_order": {"agree": 1, "disagree": 0}, "mean_difference": 0.19, "mean_absolute_difference_as_percent_of_the_mean_size": 10.8, "mean_absolute_difference_in_changes_between_members_as_percent_of_their_mean_size": 8.6}, "rev-vdW-DF2 against r²SCAN+rVV10": {"on_each_member's_sign": {"agree": 2, "disagree": 0}, "on_each_pair's_order": {"agree": 1, "disagree": 0}, "mean_difference": 0.025, "mean_absolute_difference_as_percent_of_the_mean_size": 1.4, "mean_absolute_difference_in_changes_between_members_as_percent_of_their_mean_size": 7.1}, "ωB97M-V against r²SCAN+rVV10": {"on_each_member's_sign": {"agree": 2, "disagree": 0}, "on_each_pair's_order": {"agree": 1, "disagree": 0}, "mean_difference": 0.15, "mean_absolute_difference_as_percent_of_the_mean_size": 8.5, "mean_absolute_difference_in_changes_between_members_as_percent_of_their_mean_size": 22.9}, "CCSD(T) on a cluster against r²SCAN+rVV10": {"on_each_member's_sign": {"agree": 2, "disagree": 0}, "on_each_pair's_order": {"agree": 1, "disagree": 0}, "mean_difference": 0.205, "mean_absolute_difference_as_percent_of_the_mean_size": 11.6, "mean_absolute_difference_in_changes_between_members_as_percent_of_their_mean_size": 24.3}, "RPBE against r²SCAN+rVV10": {"on_each_member's_sign": {"agree": 2, "disagree": 0}, "on_each_pair's_order": {"agree": 1, "disagree": 0}, "mean_difference": 0.115, "mean_absolute_difference_as_percent_of_the_mean_size": 12.2, "mean_absolute_difference_in_changes_between_members_as_percent_of_their_mean_size": 61.4}}}, {"quantity": "the saddle's energy from the gas, in eV", "methods_and_checks": ["Plane-wave PAW DFT on slabs in the DFT code, with no zero-point terms. A learned potential proposed the structures, r²SCAN+rVV10 converged them, and any other method is a single point on those. This sort of step missed our check against measurements. Against 4 measured apparent activation energies, of silanes with silica's OH and of water with Al–CH₃, with zero-point terms added, r²SCAN+rVV10 was off by 0.27 eV on average (31% of their mean size), and too low in 2. On the same structures the error was 0.26 eV (30%) in HSE06-D3(BJ), 0.28 eV (33%) in rev-vdW-DF2, 0.48 eV (56%) in RPBE. Of 5 differences over 0.3 eV between those cases, r²SCAN+rVV10 had the right sign in 3, and was off by 0.45 eV (55%) on average. One reference was measured in supercritical CO₂, and one is our slope through two measured rates. No barrier of a metal precursor, or on a nitride, was checked. As a rough test of energies, one molecule's ligand exchanges in r²SCAN+rVV10 released this share of a whole cycle's measured heat, which includes the film's condensation: 72% for Al₂O₃. RPBE has no dispersion term, so can put a state that dispersion binds, as it does a large adsorbed molecule, far too high. The methods' agreement is therefore also counted without it. A value “on a cluster” is a hybrid's on the slab, corrected to the named method on a cluster that is cut from it, and so isn't independent of that hybrid's."], "members": [{"member": "OMe", "note": "It lies at whichever site of one amorphous patch its own search chose, so a difference from another member can be that of their sites.", "r²SCAN+rVV10": -0.01, "CCSD(T) on a cluster": 0.06, "HSE06-D3(BJ)": 0.02, "rev-vdW-DF2": 0.05, "RPBE": 1.31, "ωB97M-V": 0.01}, {"member": "nPr", "note": "It lies at whichever site of one amorphous patch its own search chose, so a difference from another member can be that of their sites.", "r²SCAN+rVV10": 0.7, "CCSD(T) on a cluster": 0.94, "HSE06-D3(BJ)": 0.79, "rev-vdW-DF2": 0.81, "RPBE": 2.44, "ωB97M-V": 0.88}], "agreement": {"margin": 0.03, "all methods but CCSD(T) on a cluster and RPBE": {"on_each_member's_sign": {"agree": 1, "disagree": 0, "too_close_to_tell": 1}, "on_each_pair's_order": {"agree": 1, "disagree": 0}}, "all methods": {"on_each_member's_sign": {"agree": 1, "disagree": 0, "too_close_to_tell": 1}, "on_each_pair's_order": {"agree": 1, "disagree": 0}}, "HSE06-D3(BJ) against r²SCAN+rVV10": {"on_each_member's_sign": {"agree": 1, "disagree": 0, "too_close_to_tell": 1}, "on_each_pair's_order": {"agree": 1, "disagree": 0}, "mean_difference": 0.06, "mean_absolute_difference_as_percent_of_the_mean_size": 16.9, "mean_absolute_difference_in_changes_between_members_as_percent_of_their_mean_size": 8.5}, "rev-vdW-DF2 against r²SCAN+rVV10": {"on_each_member's_sign": {"agree": 1, "disagree": 0, "too_close_to_tell": 1}, "on_each_pair's_order": {"agree": 1, "disagree": 0}, "mean_difference": 0.085, "mean_absolute_difference_as_percent_of_the_mean_size": 23.9, "mean_absolute_difference_in_changes_between_members_as_percent_of_their_mean_size": 7.0}, "ωB97M-V against r²SCAN+rVV10": {"on_each_member's_sign": {"agree": 1, "disagree": 0, "too_close_to_tell": 1}, "on_each_pair's_order": {"agree": 1, "disagree": 0}, "mean_difference": 0.1, "mean_absolute_difference_as_percent_of_the_mean_size": 28.2, "mean_absolute_difference_in_changes_between_members_as_percent_of_their_mean_size": 22.5}, "CCSD(T) on a cluster against r²SCAN+rVV10": {"on_each_member's_sign": {"agree": 1, "disagree": 0, "too_close_to_tell": 1}, "on_each_pair's_order": {"agree": 1, "disagree": 0}, "mean_difference": 0.155, "mean_absolute_difference_as_percent_of_the_mean_size": 43.7, "mean_absolute_difference_in_changes_between_members_as_percent_of_their_mean_size": 23.9}, "RPBE against r²SCAN+rVV10": {"on_each_member's_sign": {"agree": 1, "disagree": 0, "too_close_to_tell": 1}, "on_each_pair's_order": {"agree": 1, "disagree": 0}, "mean_difference": 1.53, "mean_absolute_difference_as_percent_of_the_mean_size": 431.0, "mean_absolute_difference_in_changes_between_members_as_percent_of_their_mean_size": 59.2}}}, {"quantity": "the adsorption energy, in eV", "methods_and_checks": ["Plane-wave PAW DFT on slabs in the DFT code, with no zero-point terms. A learned potential proposed the structures, r²SCAN+rVV10 converged them, and any other method is a single point on those. This sort of step missed our check against measurements. Against 4 measured apparent activation energies, of silanes with silica's OH and of water with Al–CH₃, with zero-point terms added, r²SCAN+rVV10 was off by 0.27 eV on average (31% of their mean size), and too low in 2. On the same structures the error was 0.26 eV (30%) in HSE06-D3(BJ), 0.28 eV (33%) in rev-vdW-DF2, 0.48 eV (56%) in RPBE. Of 5 differences over 0.3 eV between those cases, r²SCAN+rVV10 had the right sign in 3, and was off by 0.45 eV (55%) on average. One reference was measured in supercritical CO₂, and one is our slope through two measured rates. No barrier of a metal precursor, or on a nitride, was checked. As a rough test of energies, one molecule's ligand exchanges in r²SCAN+rVV10 released this share of a whole cycle's measured heat, which includes the film's condensation: 72% for Al₂O₃. RPBE has no dispersion term, so can put a state that dispersion binds, as it does a large adsorbed molecule, far too high. The methods' agreement is therefore also counted without it. A value “on a cluster” is a hybrid's on the slab, corrected to the named method on a cluster that is cut from it, and so isn't independent of that hybrid's."], "members": [{"member": "OMe", "note": "It lies at whichever site of one amorphous patch its own search chose, so a difference from another member can be that of their sites.", "r²SCAN+rVV10": -1.42, "CCSD(T) on a cluster": -1.47, "HSE06-D3(BJ)": -1.55, "rev-vdW-DF2": -1.36, "RPBE": 0.05, "ωB97M-V": -1.47}, {"member": "nPr", "note": "It lies at whichever site of one amorphous patch its own search chose, so a difference from another member can be that of their sites.", "r²SCAN+rVV10": -1.41, "CCSD(T) on a cluster": -1.46, "HSE06-D3(BJ)": -1.53, "rev-vdW-DF2": -1.35, "RPBE": 0.05, "ωB97M-V": -1.45}], "agreement": {"margin": 0.03, "all methods but CCSD(T) on a cluster and RPBE": {"on_each_member's_sign": {"agree": 2, "disagree": 0}, "on_each_pair's_order": {"agree": 0, "disagree": 0, "too_close_to_tell": 1}}, "all methods": {"on_each_member's_sign": {"agree": 0, "disagree": 2}, "on_each_pair's_order": {"agree": 0, "disagree": 0, "too_close_to_tell": 1}}, "HSE06-D3(BJ) against r²SCAN+rVV10": {"on_each_member's_sign": {"agree": 2, "disagree": 0}, "on_each_pair's_order": {"agree": 0, "disagree": 0, "too_close_to_tell": 1}, "mean_difference": -0.125, "mean_absolute_difference_as_percent_of_the_mean_size": 8.8, "mean_absolute_difference_in_changes_between_members_as_percent_of_their_mean_size": null}, "rev-vdW-DF2 against r²SCAN+rVV10": {"on_each_member's_sign": {"agree": 2, "disagree": 0}, "on_each_pair's_order": {"agree": 0, "disagree": 0, "too_close_to_tell": 1}, "mean_difference": 0.06, "mean_absolute_difference_as_percent_of_the_mean_size": 4.2, "mean_absolute_difference_in_changes_between_members_as_percent_of_their_mean_size": null}, "ωB97M-V against r²SCAN+rVV10": {"on_each_member's_sign": {"agree": 2, "disagree": 0}, "on_each_pair's_order": {"agree": 0, "disagree": 0, "too_close_to_tell": 1}, "mean_difference": -0.045, "mean_absolute_difference_as_percent_of_the_mean_size": 3.2, "mean_absolute_difference_in_changes_between_members_as_percent_of_their_mean_size": null}, "CCSD(T) on a cluster against r²SCAN+rVV10": {"on_each_member's_sign": {"agree": 2, "disagree": 0}, "on_each_pair's_order": {"agree": 0, "disagree": 0, "too_close_to_tell": 1}, "mean_difference": -0.05, "mean_absolute_difference_as_percent_of_the_mean_size": 3.5, "mean_absolute_difference_in_changes_between_members_as_percent_of_their_mean_size": null}, "RPBE against r²SCAN+rVV10": {"on_each_member's_sign": {"agree": 0, "disagree": 2}, "on_each_pair's_order": {"agree": 0, "disagree": 0, "too_close_to_tell": 1}, "mean_difference": 1.46, "mean_absolute_difference_as_percent_of_the_mean_size": 103.5, "mean_absolute_difference_in_changes_between_members_as_percent_of_their_mean_size": null}}}, {"quantity": "the reaction energy, in eV", "methods_and_checks": ["Plane-wave PAW DFT on slabs in the DFT code, with no zero-point terms. A learned potential proposed the structures, r²SCAN+rVV10 converged them, and any other method is a single point on those. This sort of step missed our check against measurements. Against 4 measured apparent activation energies, of silanes with silica's OH and of water with Al–CH₃, with zero-point terms added, r²SCAN+rVV10 was off by 0.27 eV on average (31% of their mean size), and too low in 2. On the same structures the error was 0.26 eV (30%) in HSE06-D3(BJ), 0.28 eV (33%) in rev-vdW-DF2, 0.48 eV (56%) in RPBE. Of 5 differences over 0.3 eV between those cases, r²SCAN+rVV10 had the right sign in 3, and was off by 0.45 eV (55%) on average. One reference was measured in supercritical CO₂, and one is our slope through two measured rates. No barrier of a metal precursor, or on a nitride, was checked. As a rough test of energies, one molecule's ligand exchanges in r²SCAN+rVV10 released this share of a whole cycle's measured heat, which includes the film's condensation: 72% for Al₂O₃. RPBE has no dispersion term, so can put a state that dispersion binds, as it does a large adsorbed molecule, far too high. The methods' agreement is therefore also counted without it. A value “on a cluster” is a hybrid's on the slab, corrected to the named method on a cluster that is cut from it, and so isn't independent of that hybrid's."], "members": [{"member": "OMe", "note": "It lies at whichever site of one amorphous patch its own search chose, so a difference from another member can be that of their sites.", "r²SCAN+rVV10": -0.93, "CCSD(T) on a cluster": -0.96, "HSE06-D3(BJ)": -1.03, "rev-vdW-DF2": -0.86, "RPBE": -0.28, "ωB97M-V": -0.94}, {"member": "nPr", "note": "In RPBE another of its products lies lower. It lies at whichever site of one amorphous patch its own search chose, so a difference from another member can be that of their sites.", "r²SCAN+rVV10": -2.18, "HSE06-D3(BJ)": -2.19, "rev-vdW-DF2": -2.03, "RPBE": -1.33, "ωB97M-V": -2.17}], "agreement": {"margin": 0.03, "all methods but CCSD(T) on a cluster and RPBE": {"on_each_member's_sign": {"agree": 2, "disagree": 0}, "on_each_pair's_order": {"agree": 1, "disagree": 0}}, "all methods": {"on_each_member's_sign": {"agree": 2, "disagree": 0}, "on_each_pair's_order": {"agree": 1, "disagree": 0}}, "HSE06-D3(BJ) against r²SCAN+rVV10": {"on_each_member's_sign": {"agree": 2, "disagree": 0}, "on_each_pair's_order": {"agree": 1, "disagree": 0}, "mean_difference": -0.055, "mean_absolute_difference_as_percent_of_the_mean_size": 3.5, "mean_absolute_difference_in_changes_between_members_as_percent_of_their_mean_size": 7.2}, "rev-vdW-DF2 against r²SCAN+rVV10": {"on_each_member's_sign": {"agree": 2, "disagree": 0}, "on_each_pair's_order": {"agree": 1, "disagree": 0}, "mean_difference": 0.11, "mean_absolute_difference_as_percent_of_the_mean_size": 7.1, "mean_absolute_difference_in_changes_between_members_as_percent_of_their_mean_size": 6.4}, "ωB97M-V against r²SCAN+rVV10": {"on_each_member's_sign": {"agree": 2, "disagree": 0}, "on_each_pair's_order": {"agree": 1, "disagree": 0}, "mean_difference": 0.0, "mean_absolute_difference_as_percent_of_the_mean_size": 0.6, "mean_absolute_difference_in_changes_between_members_as_percent_of_their_mean_size": 1.6}, "RPBE against r²SCAN+rVV10": {"on_each_member's_sign": {"agree": 2, "disagree": 0}, "on_each_pair's_order": {"agree": 1, "disagree": 0}, "mean_difference": 0.75, "mean_absolute_difference_as_percent_of_the_mean_size": 48.2, "mean_absolute_difference_in_changes_between_members_as_percent_of_their_mean_size": 16.0}}}]}